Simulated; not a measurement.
{"formula": "Sc3FeGe3", "space_group": "C2/m", "property": "altermagnetism and spin splitting", "method": {"name": "r²SCAN", "program": "dft", "known_error": "Its classing of a given order agreed with a second analysis for all 137 antiferromagnets in our tests, so it is as sure as the calculated order and structure."}, "notes": ["In the calculated order, spins are opposed in half of the Fe–Fe pairs at 3.11 Å and in all at 4.03 Å. The real crystal's pattern can be another.", "The remaining notes are on the crystal's structure and ground state.", "r²SCAN puts the magnetic metals Cr, Fe and Co too low in energy beside many of their compounds, so one that has been made can seem unstable, most of all where that element is among its competing phases.", "r²SCAN can give a metal moments that are too large, or that the real one lacks, and can choose the wrong order."], "caution": "The crystal's structure or ground state is in some doubt; see the notes after the results.", "structure": {"cell": {"a": 10.117, "b": 4.032, "c": 13.139, "beta": 110.29}, "sites": [["Sc", "4i", 0.0267, 0, 0.3793], ["Sc", "4i", 0.0974, 0, 0.9207], ["Sc", "4i", 0.2425, 0, 0.2263], ["Fe", "4i", 0.2602, 0, 0.5926], ["Ge", "4i", 0.3641, 0, 0.4509], ["Ge", "4i", 0.3717, 0, 0.9254], ["Ge", "4i", 0.4631, 0, 0.7627]], "relaxed_in": "r²SCAN", "starting_structure": "a calculated one from the Alexandria database"}, "values": {"is_altermagnet": false, "largest_spin_moment_within_a_sphere_μB": 2.27}, "ground_state": {"method": "r²SCAN", "program": "dft", "energy_above_hull_meV_per_atom": 27, "magnetic_order": "antiferromagnetic"}, "notes_on_the_results": {"notes": ["It isn't an altermagnet, since a translation takes one spin's atoms to the other's, which makes the two spins' bands the same at every k-point. None of the orders that were searched is one.", "The remaining notes are on the crystal's structure and ground state.", "In its magnetic order, a distortion shifts atoms by up to 0.03 Å, which is averaged out in the structure that is given."]}}